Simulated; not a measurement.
{"formula": "EuS", "space_group": "Fm-3m", "property": "the formation energy and the cohesive energy", "method": {"name": "the RPA on formation and cohesion, starting from the crystal as relaxed in r²SCAN+rVV10", "program": "VASP 6.6.1", "as_run": ["VASP calculated the energy by the RPA, with exact exchange, on r²SCAN's orbitals, for the structure that r²SCAN+rVV10 relaxed, and moved no atom."], "by_quantity": ["formation energy: RPA; from ferromagnetic distorted bcc Eu", "cohesive energy: RPA"], "in_general": "Exact exchange plus correlation in the random-phase approximation (RPA), on r²SCAN's orbitals, for the relaxed crystal, its elements and most free atoms, without vibrations. It takes metals and magnets. In our tests it missed 41 measured formation enthalpies by 0.05 eV per atom on average, and r²SCAN by 0.07. Twelve light insulators' cohesive energies were 0.1 to 0.4 eV per atom below the measurements in Goldzak et al. (2022). VASP gives the exchange and correlation energies. In a second check, our DFT code repeats them for the crystal and most elements, but no free atom. Our own scripts combine and extrapolate runs with several cutoffs, k-meshes, boxes and frozen cores.", "caveats": ["In our two tests on magnetic alloys the RPA was no surer than r²SCAN: both came within 0.02 eV per atom of CoPt's measured formation enthalpy, and bound FePt about 0.1 too strongly.", "The error is judged from the changes with the k-mesh and from tests against a second program. The cohesive energy's error also has an allowance for the free atoms, which is largest, and partly a guess, for an open d shell. Both errors leave out the RPA's own error.", "The ground state's runs didn't search the filling of the open d or f shell, so a state of lower energy, perhaps with a gap, may have been missed.", "The RPA's orbitals, r²SCAN's and not PBEsol's, were chosen here partly because they matched measured energies and volumes slightly better, in tests that may have included this crystal."]}, "notes": ["VASP calculated the energy by the RPA, with exact exchange, on r²SCAN's orbitals, for the structure that r²SCAN+rVV10 relaxed, and moved no atom.", "In our two tests on magnetic alloys the RPA was no surer than r²SCAN: both came within 0.02 eV per atom of CoPt's measured formation enthalpy, and bound FePt about 0.1 too strongly.", "The error is judged from the changes with the k-mesh and from tests against a second program. The cohesive energy's error also has an allowance for the free atoms, which is largest, and partly a guess, for an open d shell. Both errors leave out the RPA's own error. The calculations went as far as 216 k-points for EuS."], "caution": "Some of these results are doubtful; see the notes after them.", "values": {"formation_energy_by_the_RPA_in_eV_per_atom": "-2.48 (from ferromagnetic distorted bcc Eu)", "cohesive_energy_by_the_RPA_in_eV_per_atom": 4.77}, "structure": {"cell": {"a": 5.835}, "sites": [["Eu", "4a", 0, 0, 0], ["S", "4b", 0.5, 0.5, 0.5]], "relaxed_in": "r²SCAN+rVV10", "starting_structure": "a measured one from the Crystallography Open Database"}, "notes_on_the_results": {"notes": ["Formation energy by the RPA: −2.48 ± 0.07 eV per atom, from ferromagnetic distorted bcc Eu (space group I4/mmm) and orthorhombic S₈ (space group Fddd), whose energies were found beforehand. Metallic Eu was relaxed as an antiferromagnet, and the RPA takes it as a ferromagnet. VASP has no atomic dataset made for the empty states of Eu, Gd or Yb, and the error has a rough allowance for that. In our tests on four of their compounds, none with trivalent Eu or Yb, two programs' RPA formation energies differed by up to 0.05 eV per atom. That form of S is over our size limit for this set-up of the RPA, so its energy is taken as that of rhombohedral S₆ (space group R-3), less the 40 meV per atom by which r²SCAN+rVV10 puts that above it. Solid Eu and S are as r²SCAN+rVV10 relaxed them.", "r²SCAN+rVV10 itself gives a formation energy of −2.493 eV per atom, from distorted bcc Eu (space group Cmme, antiferromagnetic in r²SCAN+rVV10).", "Cohesive energy by the RPA: 4.77 ± 0.15 eV per atom, from free atoms, without zero-point motion. For comparison, it gives 1.8 ± 0.3 for ferromagnetic distorted bcc Eu and 2.73 for orthorhombic S₈, in eV per atom.", "r²SCAN+rVV10 itself gives a cohesive energy of 5.23 eV per atom.", "EuS was run with spin, in the magnetic order that it was relaxed in, and r²SCAN's orbitals give it up to 6.4 μB on an atom."], "on_the_method": {"caveats": ["Metallic Eu was relaxed as an antiferromagnet, and the RPA takes it as a ferromagnet. VASP has no atomic dataset made for the empty states of Eu, Gd or Yb, and the error has a rough allowance for that. In our tests on four of their compounds, none with trivalent Eu or Yb, two programs' RPA formation energies differed by up to 0.05 eV per atom. That form of S is over our size limit for this set-up of the RPA, so its energy is taken as that of rhombohedral S₆ (space group R-3), less the 40 meV per atom by which r²SCAN+rVV10 puts that above it."], "uncertainty_of_the_calculation": {"formation energy": "0.07 eV per atom", "cohesive energy": "0.15 eV per atom"}}}, "run_times": {"this_calculation": ["Choice of k-meshes: 2 s on 4 vCPUs (AMD EPYC).", "VASP, r²SCAN ground state, 2 runs (2 atoms, spin-polarised): 23 s (32 k-points) and 1.7 min (18×18×18 k-mesh) on 16 vCPUs.", "VASP, RPA@r²SCAN total energy with its ground state (2 atoms, 32 k-points, 540 eV cutoff, all bands, 360 eV response cutoff, spin-polarised): 8.1 min on 32 vCPUs (Intel Xeon).", "VASP, RPA@r²SCAN total energy at reduced cutoffs with its ground state, 3 runs (2 atoms, 400 eV cutoff, bands to 164 eV, 112 eV response cutoff, spin-polarised): from 46 s (32 k-points) to 3.7 min (6×6×6 k-mesh) on 16 vCPUs (Intel Xeon), summing to 7.0 min.", "Together these used 6.7 vCPU-hours."]}}